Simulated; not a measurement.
{"formula": "LiSr6Ru2O12", "space_group": "C2/m", "property": "relaxed structure and formation energy", "method": {"name": "r²SCAN", "program": "dft", "known_error": "On oxides and halides in our tests, it missed measured formation enthalpies by 0.07 eV per atom and volumes by 1% on average. Its competing phases and elements may have used any of our builds. Put on one zero, their energies agreed within 0.13 meV per atom in nine of ten, but about one magnetic run in fifty ended in another state."}, "notes": ["A learned potential took the relaxation's first steps, and DFT finished it. No distortion of lower symmetry was looked for, except any that an order of spins or orbitals brings, so the crystal may be unstable against one.", "The hull is built from a list of measured and predicted phases of these elements, in the same method. Most of those were relaxed by a learned potential and then loosely by DFT, which in a few left the potential's cell as it was.", "In our tests the cohesive energies of 22 transition metals missed by 0.4 eV per atom on average, and a compound carries its elements' errors in proportion.", "The states at the Fermi level are averaged over about 0.1 eV.", "A label such as Sr1 counts that element's sites, in the structure's order.", "The formation energy is relative to bcc Li, fcc Sr (ferromagnetic in r²SCAN, unlike the real metal; the moments lower that metal by about 8 meV per Sr atom), hcp Ru and O₂ molecules.", "Our list of phases has no other structure of this formula, so none was compared.", "Without a U, r²SCAN can turn an insulating oxide or halide with moments into a metal.", "The calculation leaves out spin–orbit coupling, which is strong on Ru, and can change or remove the moments, and with them the order and any gap.", "r²SCAN can give a metal moments that are too large, or that the real one lacks, and can choose the wrong order."], "structure": {"cell": {"a": 16.307, "b": 5.451, "c": 6.974, "beta": 112.91}, "sites": [["Li", "2a", 0, 0, 0], ["Sr", "4i", 0.1105, 0, 0.7151], ["Sr", "4i", 0.2057, 0, 0.2938], ["Sr", "4i", 0.4512, 0, 0.7083], ["Ru", "4i", 0.336, 0, 0.9992], ["O", "4e", 0.25, 0.25, 0], ["O", "4i", 0.0598, 0, 0.3495], ["O", "4i", 0.2828, 0, 0.6859], ["O", "4i", 0.3864, 0, 0.3095], ["O", "8j", 0.0855, 0.2566, 0.0026]], "relaxed_in": "r²SCAN", "before_relaxation": {"source": "a guess, made by putting other elements into another crystal's structure, and relaxing or resizing it with learned potentials", "space_group": "C2/m", "cell": {"a": 16.223, "b": 5.407, "c": 7, "beta": 112.73}, "sites": [["Li", "2a", 0, 0, 0], ["Sr", "4i", 0.1082, 0, 0.7092], ["Sr", "4i", 0.2039, 0, 0.2985], ["Sr", "4i", 0.4517, 0, 0.7099], ["Ru", "4i", 0.3325, 0, 0.9998], ["O", "4e", 0.25, 0.25, 0], ["O", "4i", 0.0586, 0, 0.3447], ["O", "4i", 0.2817, 0, 0.6846], ["O", "4i", 0.3863, 0, 0.3121], ["O", "8j", 0.087, 0.2594, 0.002]]}}, "values": {"formation_energy_eV_per_atom": -2.395, "energy_above_hull_meV_per_atom": 18, "cohesive_energy_eV_per_atom": 5.21, "band_gap_eV": 0.0, "states_at_fermi_level_per_eV_per_atom": 0.3, "unenhanced_sommerfeld_coefficient_mJ_per_K2_per_mol_of_atoms": 0.71, "density_g_per_cm3": 5.39, "volume_Å3_per_atom": 13.6, "magnetic_order": "antiferromagnetic", "kind_of_order_is_decided_in_this_method": true, "net_moment_μB_per_formula_unit": 0.0, "dimensions_of_bonding": 3, "is_polar": false, "nearest_neighbours_Å": {"Ru–O": 1.85, "Li–O": 1.97, "Sr–O": 2.35}, "neighbours": {"Li": "6 O (4 at 1.97 and 2 at 2.25 Å) [LiO₆ octahedron, uneven bonds]", "Sr1, Sr2 and Sr3": "9 O at 2.35 to 2.91 Å", "Ru": "6 O at 1.85 to 2.01 Å [RuO₆ octahedron]", "O1": "2 Ru at 1.96 Å (180° apart) and 4 Sr (2 at 2.73 and 2 at 2.78 Å)", "O2": "1 Li at 2.25 Å and 5 Sr at 2.35 to 2.75 Å", "O3 and O4": "1 Ru at 1.99 to 2.01 Å and 5 Sr at 2.53 to 2.91 Å", "O5": "1 Ru at 1.85 Å, 1 Li at 1.97 Å and 4 Sr at 2.60 to 2.70 Å"}, "shortest_distances_of_other_pairs_Å": {"Li–Sr": 3.16, "Sr–Ru": 3.26, "Sr–Sr": 3.68, "Li–Ru": 3.82, "Ru–Ru": 3.92}, "lowest_mixture_of_other_formulas": [{"formula": "LiSr3RuO6", "space_group": "R-3c", "share_of_atoms": 0.524, "formation_energy_eV_per_atom": -2.465, "structure_is_from": "the Materials Project"}, {"formula": "Sr3RuO6", "space_group": "P1", "share_of_atoms": 0.476, "formation_energy_eV_per_atom": -2.356, "structure_is_by_analogy": true}], "energy_above_that_mixture_meV_per_atom": 18}, "notes_on_the_results": {"notes": ["Through its 6 O, Li shares faces with 8 Sr, and corners with 2 Sr and 4 Ru. Through its 9 O, Sr1 shares faces with 1 Li, 5 Sr and 3 Ru, edges with 4 Sr, and corners with 1 Li and 8 Sr. Through its 9 O, Sr2 shares faces with 1 Li, 5 Sr and 3 Ru, edges with 4 Sr, and corners with 8 Sr and 1 Ru. Through its 9 O, Sr3 shares faces with 2 Li, 5 Sr and 2 Ru, edges with 4 Sr, and corners with 8 Sr and 1 Ru. Through its 6 O, Ru shares faces with 8 Sr, and corners with 2 Li, 2 Sr and 2 Ru (Ru–O–Ru 180°).", "The relaxed crystal is itself among the listed phases, one built by analogy with a form of Sr₆ZnRu₂O₁₂.", "Its Fermi level lies about 0.3 eV below a gap of about 0.8 eV, with 2 holes between them for every 42 atoms."]}, "run_times": {"relaxation_and_ground_state": ["The learned potential PET-MAD, first guess at the structure, which DFT may not use (21 atoms): 19 s on 4 vCPUs (AMD EPYC).", "r²SCAN single point, 2 runs (21 atoms): 18 s (72 k-points, light settings) and 37 s (36 k-points, spin-polarised) on 4 vCPUs (Intel Xeon).", "r²SCAN single point, 15 runs (spin-polarised): from 7 s (42 atoms, 36 k-points, light settings) to 1.9 min (42 atoms, 168 k-points) on 16 vCPUs, summing to 6.0 min.", "r²SCAN relaxation, 4 runs: from 25 s (21 atoms, 147 k-points, 6 steps) to 1.8 min (42 atoms, 80 k-points, spin-polarised, 5 steps) on 16 vCPUs (Intel Xeon), summing to 3.4 min.", "r²SCAN single point with band energies (42 atoms, 168 k-points, bands at 146 k-points, spin-polarised): 2.1 min on 16 vCPUs (Intel Xeon).", "Together these used 3.2 vCPU-hours."]}}